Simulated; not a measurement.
{"formula": "CaPt2InSi", "space_group": "P4/nmm", "property": "optical response and colour of a metal", "method": {"name": "r²SCAN", "program": "dft", "known_error": "In our tests on 21 metals, its reflectance near 633 nm missed the measured one by 4 percentage points in the median, but by 19 to 28 in copper, TiN and AuAl₂, and in an earlier test by 38 in VN."}, "notes": ["The spectrum is that of independent particles, without local fields or spin–orbit coupling. The free electrons' damping isn't calculated, but taken as 0.1 eV. The transitions between bands are smeared by 0.1 eV, and their lifetimes, which would smooth peaks and dips, are left out.", "A reflectance is a flat surface's at normal incidence, and the colour is that of its mirror reflection in daylight. They and ε are means over polarisations. The film is free-standing and has that mean ε, and the sunlight is AM1.5G. The sphere is far smaller than the wavelength, and a value for a range is a mean over photon energy. The dip is the lowest clear local minimum from 390 to 750 nm, and its place is only rough.", "The lowest plasmon is taken as the first energy at which ε₁ rises through zero with an ε₂ under 2, or under 5 if that zero is sharp. The strongest peak of energy loss can lie far higher. Over 8 eV ε₁ often grazes zero, so the plasmon can be many eV wide, and another zero could have counted. Its energy hasn't been tested against measurement."], "structure": {"origin_choice": 2, "cell": {"a": 4.282, "c": 10.632}, "sites": [["Ca", "2c", 0.25, 0.25, 0.2347], ["Pt", "2a", 0.75, 0.25, 0], ["Pt", "2c", 0.25, 0.25, 0.668], ["In", "2b", 0.75, 0.25, 0.5], ["Si", "2c", 0.25, 0.25, 0.8861]], "relaxed_in": "r²SCAN", "starting_structure": "a calculated one from the Open Quantum Materials Database"}, "values": {"unscreened_plasma_energy_of_free_electrons_eV": 5.1, "least_unscreened_plasma_energy_over_polarisations_eV": 4.22, "polarisation_of_plasmon_and_onset": "across c", "lowest_plasmon_eV": 14.14, "interband_onset_eV": null, "reflectance_percent": {"450 nm": 50, "550 nm": 63, "633 nm": 66, "650 nm": 64}, "permittivity_at_633_nm": {"ε1": -11, "ε2": 15}, "dip_in_reflectance": {"wavelength_nm": 700, "reflectance_percent": 62}, "interband_ε2": {"0.5 eV": 76, "0.75 eV": 51, "1 eV": 36, "1.25 eV": 21, "1.5 eV": 15, "2 eV": 13, "3 eV": 7.0, "5 eV": 6.1}, "plasmonic_quality_−ε1/ε2_at_633_nm": 0.74, "colour_CIELAB": {"L*": 84, "a*": -2, "b*": 13, "C*": 13}, "sunlight_absorbed_by_an_opaque_piece_percent": 33, "daylight_through_a_10_nm_film_percent": 38, "width_of_hyperbolic_range_eV": 0.0, "absorption_of_a_small_sphere_in_water_um2_per_um3": {"400 to 700 nm": 29, "700 to 1350 nm": 5.7}, "mean_interband_ε2_from_800_to_2500_nm": 37}, "ground_state": {"method": "r²SCAN", "program": "dft", "energy_above_hull_meV_per_atom": 0, "magnetic_order": "none"}, "notes_on_the_results": {"notes": ["The free electrons' plasma energy is 5.10 eV (5.5 across c and 4.2 along c). The plasmon is given for light polarised across c, where the crystal conducts best. That polarisation's ε₁ first rises through zero at 2.66 eV, but with an ε₂ of 8.6 that is too damped to count as a plasmon. The lowest zero that is sharp, or has little loss, is the plasmon at 14.14 eV.", "For light polarised across c, the ε₂ of the transitions between bands is already over 1 at 0.3 eV, the lowest energy that is looked at, so no onset is given. A clear window, in which it stays under 1 just above the plasmon, is looked for only where the plasmon lies under 5 eV.", "At 633 nm, by axis, ε is −6.7 + 16i across c and −20 + 14i along c. Depending on the polarisation, it reflects 60% across c and 79% along c, a contrast of 20 points by the unrounded values.", "Between 0.5 and 5 eV, a small sphere of it in water absorbs with its most prominent peak at 2.84 eV, where its cross-section for each volume is 55 μm² per μm³ and ε is −3.3 + 2.8i for the polarisation that absorbs most. The sphere's plasmon needs ε₁ near −3.5 and a small ε₂.", "From 3.08 eV to 4.47 eV, ε₁ is negative for one polarisation and positive for another, and that is the widest of several such stretches. But to count as hyperbolic it has to be larger in size than ε₂ in both, and no such range is 0.05 eV wide. Within that stretch it comes nearest at 3.73 eV, where ε is −0.66 + 7.3i across c and 0.53 + 5.8i along c."]}, "run_times": {"this_property": ["r²SCAN single point with independent-particle optics (10 atoms, 294 k-points, 147-point k-mesh for the optics, 155 bands, k·p interpolation between the k-points): 71 s on 4 vCPUs (AMD EPYC)."]}}